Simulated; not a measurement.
{"formula": "CsPbBeCl5", "space_group": "C2/c", "property": "Bader charges", "method": {"name": "r²SCAN+rVV10, with Bader's analysis of the density", "program": "our DFT code", "known_error": "In our tests on over 100 crystals, our DFT code's and VASP's mean charges of an element differed by 0.01 e in the median, and by about 0.3 e at most, in perchlorates, where our DFT code's match a calculation with all the electrons."}, "notes": ["Sites are numbered by element in the order of the structure's list, and are given only where an element's atoms differ by 0.05 e or more.", "A Bader charge is not an oxidation state: in a salt it's usually smaller, and in an alloy it also counts how the atoms share the space.", "Our own script averages the atoms' charges, and gives any maximum of the density on a bond between two like atoms of a non-metal or metalloid to those atoms.", "The values leave out spin–orbit coupling.", "The remaining notes are on the crystal's structure and ground state.", "Without spin–orbit coupling, the gap in r²SCAN+rVV10 of a halide of Tl or Pb is typically about 10% too narrow.", "With spin–orbit coupling a gap in r²SCAN+rVV10 is usually too narrow, so it needn't be nearer the real one than the gap without."], "structure": {"cell": {"a": 9.118, "b": 12.429, "c": 9.697, "beta": 117.05}, "sites": [["Cs", "4e", 0, 0.3628, 0.25], ["Pb", "4a", 0, 0, 0], ["Be", "4e", 0, 0.6941, 0.25], ["Cl", "4e", 0, 0.1025, 0.25], ["Cl", "8f", 0.1065, 0.2146, 0.6454], ["Cl", "8f", 0.1718, 0.4009, 0.9213]], "relaxed_in": "r²SCAN+rVV10", "starting_structure": "a calculated one from the Alexandria database"}, "values": {"mean_charges_e": {"Cs": 0.88, "Pb": 1.35, "Be": 1.73, "Cl": -0.79}, "charges_of_unlike_sites_e": {"Cl1": -0.69, "Cl2": -0.82, "Cl3": -0.82}, "mean_basin_volumes_Å3": {"Cs": 38.8, "Pb": 24.8, "Be": 1.9, "Cl": 34.4}}, "ground_state": {"method": "r²SCAN+rVV10", "program": "our DFT code", "energy_above_hull_meV_per_atom": 90, "magnetic_order": "none"}, "notes_on_the_results": {"notes": ["The basins leave out 3% of the cell, where the density is under 0.001 electrons per bohr³."]}, "run_times": {"this_property": ["Our DFT code, r²SCAN+rVV10 single point with Bader charges (16 atoms, 84 k-points): 17 s on 16 vCPUs (Intel Xeon)."]}}